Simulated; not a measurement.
{"material": "Zr(0001) on Li₂O(111) (antifluorite structure)", "family": "metal films on oxides and halides", "design": {"metal": "Zr(0001)", "substrate": "Li2O(111)"}, "interface": "Zr(0001) on Li₂O(111) (antifluorite structure)", "metal_structure": "hcp", "model": "A clean film on a clean face, at 0 K. It is strained to a common cell with at least six of its atoms to a layer, and never to a smaller one or a multiple of that, even where the two lattices match, so it usually meets the face at many different sites. The work of adhesion is the work to part them, or twice the metal's surface energy if that is less. The contact angle follows from it by the Young–Dupré equation.", "method": "r²SCAN+rVV10 with PAW at 450 eV, in the DFT code. The learned potential PET-MAD searched for the face's reconstruction and the film's placing, and DFT relaxed the lowest that it found, with the ceramic's lower half held and the film's outer layers rigid. There is no dipole correction. Each material's crystal and surface energy, and an insulator's band edges, were calculated once beforehand, and aren't among this design's timed runs.", "check_against_measurements": {"summary": "The work of adhesion was compared with published wetting, mostly read at second hand (Harding 1970, Ogino 1973, Li 1992, Gladkikh 2015, and others). Nearly all is of liquid drops, whose works were divided by 0.78, the median ratio of the liquids' measured tensions to the calculated surface energies. On 46 pairs, changes were 0.73 J/m² off, against 0.84 for predicting none, but changes of substrate alone were no better than predicting none, and Fe, Co and Ni on silica came out about 1 J/m² too low. So the least change is supported only for a change of metal. A single contact angle, fitted to all pairs, does better, at 0.60. Pairs that reacted in the laboratory were left out, though some are allowed here, such as Ti on MgO. The angle was not scored, and the height and the barrier are unchecked. Three pairs that were found later, on Y₂O₃ and BaTiO₃, were missed by 0.4 to 0.6 J/m², and leave those figures nearly as they are. Only 16 of the listed crystals were compared, so the rest are unchecked, as are films of Sb, Bi and compounds.", "properties": {"work of adhesion": {"bar": "missed, with an error in a change of 0.73 J/m² where at most 0.45 was allowed, and 73% of signs right where 80% were needed", "least_change_taken_as_resolved": "0.8 J/m²"}}, "failed": {"a work of adhesion's change between two substrates": "an error in a change of 0.68 J/m², against a bar of 0.45 and 0.60 for predicting no change"}}, "work_of_adhesion_J_per_m2": 0.81, "work_to_part_J_per_m2": 0.81, "work_to_part_before_sides_relax_J_per_m2": 1.53, "work_to_part_by_PET_MAD_J_per_m2": 0.84, "given_back_as_sides_relax_J_per_m2": {"film": 0.13, "ceramic": 0.59}, "contact_angle_degrees": 126, "metal_surface_energy_J_per_m2": 1.95, "ceramic_surface_energy_mean_of_both_faces_J_per_m2": 0.76, "first_layer_above_highest_ceramic_atom_angstrom": 2.73, "first_layer_to_nearest_ceramic_atom": {"Zr–Li": {"least_angstrom": 3.05, "mean_angstrom": 3.28, "film_atoms": 7, "film_atoms_near_the_least": 7, "near_means_within_angstrom": 0.35}, "Zr–O": {"least_angstrom": 1.98, "mean_angstrom": 3.86, "film_atoms": 7, "film_atoms_near_the_least": 1, "near_means_within_angstrom": 0.35}}, "in_the_top_angstrom_of_a_cell_of_the_bare_face": "1 Li and 1 O", "area_angstrom2": 63.1, "film_principal_strains": [-0.0024, -0.0024], "angle_as_laid_between_film_shortest_in_plane_bond_and_face_shortest_repeat_degrees": 21.8, "k_mesh": [4, 4, 1], "electron_barrier_with_HSE06_edges_eV": 4.04, "ceramic_HSE06_gap_on_its_mesh_eV": 6.67, "barrier_range_over_the_middle_atoms_eV": 0.65, "barrier_definition": "The bulk's HSE06 conduction edge, lined up on the electrostatic potential at the slab's middle atoms, less the slab's r²SCAN+rVV10 Fermi level. The range is the span of those atoms' line-ups. That span is between single sites of a thin, relaxed slab, and isn't the mean's error. In 173 test designs the innermost atoms alone moved the mean by at most about 0.25 eV.", "bulk_HSE06_and_r2SCAN_edges_seconds_on_16_CPUs": 6, "structure_relaxed_by_PET_MAD": {"cell_angstrom": [[-1.613, 8.381, 0.0], [-6.452, -5.587, 0.0], [0.0, 0.0, 31.185]], "elements": ["Li", "Li", "Li", "Li", "Li", "Li", "Li", "O", "O", "O", "O", "O", "O", "O", "Li", "Li", "Li", "Li", "Li", "Li", "Li", "Li", "Li", "Li", "Li", "Li", "Li", "Li", "O", "O", "O", "O", "O", "O", "O", "Li", "Li", "Li", "Li", "Li", "Li", "Li", "Li", "Li", "Li", "Li", "Li", "Li", "Li", "O", "O", "O", "O", "O", "O", "O", "Li", "Li", "Li", "Li", "Li", "Li", "Li", "Li", "Li", "Li", "Li", "Li", "Li", "Li", "O", "O", "O", "O", "O", "O", "O", "Li", "Li", "Li", "Li", "Li", "Li", "Li", "Zr", "Zr", "Zr", "Zr", "Zr", "Zr", "Zr", "Zr", "Zr", "Zr", "Zr", "Zr", "Zr", "Zr", "Zr", "Zr", "Zr", "Zr", "Zr", "Zr", "Zr", "Zr", "Zr", "Zr", "Zr", "Zr", "Zr", "Zr"], "positions_angstrom": [[-3.231, 1.859, 5.5], [-1.618, 4.652, 5.5], [-6.456, 1.859, 5.5], [-1.618, -0.935, 5.5], [-6.456, -3.728, 5.5], [-4.844, -0.935, 5.5], [-4.844, 4.652, 5.5], [-4.842, 0.928, 6.133], [-3.229, 3.721, 6.133], [-1.616, 6.515, 6.133], [-3.229, -1.866, 6.133], [-1.616, 0.928, 6.133], [-6.455, -1.866, 6.133], [-6.455, 3.721, 6.133], [-6.456, -0.002, 6.797], [-4.843, 2.791, 6.797], [-3.23, 5.585, 6.797], [-4.843, -2.796, 6.797], [-3.23, -0.002, 6.797], [-1.618, 2.791, 6.797], [-0.005, -0.002, 6.797], [-4.839, 0.929, 8.118], [-3.226, 3.723, 8.118], [-1.613, 6.516, 8.118], [-3.226, -1.864, 8.118], [-1.613, 0.929, 8.118], [-6.452, -1.864, 8.118], [-6.452, 3.723, 8.118], [-6.45, 0.0, 8.782], [-4.837, 2.794, 8.782], [-3.224, 5.588, 8.782], [-4.837, -2.793, 8.782], [-3.224, 0.0, 8.782], [-1.611, 2.794, 8.782], [-8.062, 2.794, 8.782], [-3.226, 1.862, 9.442], [-1.613, 4.656, 9.442], [-6.452, 1.862, 9.442], [-1.613, -0.931, 9.442], [-6.452, -3.725, 9.442], [-4.839, -0.931, 9.442], [-4.839, 4.656, 9.442], [-6.493, -0.031, 10.749], [-4.844, 2.847, 10.749], [-3.226, 5.588, 10.741], [-4.84, -2.795, 10.757], [-3.177, -0.021, 10.749], [-1.61, 2.792, 10.757], [0.001, 0.003, 10.756], [-3.246, 1.85, 11.464], [-1.619, 4.646, 11.418], [-6.426, 1.849, 11.464], [-1.597, -0.932, 11.418], [-6.449, -3.724, 11.432], [-4.836, -0.903, 11.464], [-4.842, 4.668, 11.418], [-4.837, 0.932, 11.821], [-3.236, 3.741, 12.078], [-1.621, 6.502, 12.077], [-3.205, -1.859, 12.08], [-1.593, 0.925, 12.093], [-6.465, -1.874, 12.094], [-6.455, 3.745, 12.093], [-3.095, 1.942, 13.445], [-1.624, 4.658, 13.394], [-6.581, 1.936, 13.446], [-1.604, -0.937, 13.396], [-6.451, -3.724, 13.457], [-4.834, -1.078, 13.448], [-4.834, 4.667, 13.394], [-4.839, 0.934, 15.203], [-3.238, 3.728, 14.046], [-1.604, 6.506, 14.048], [-3.216, -1.849, 14.049], [-1.624, 0.925, 14.06], [-6.448, -1.846, 14.06], [-6.436, 3.717, 14.061], [-6.62, -0.108, 14.945], [-4.849, 3.0, 14.947], [-3.226, 5.589, 14.785], [-4.789, -2.847, 14.848], [-3.042, -0.088, 14.952], [-1.588, 2.87, 14.847], [-6.522, -5.6, 14.846], [-7.328, 2.919, 18.046], [-10.408, 1.696, 18.052], [-6.924, 6.168, 18.049], [-9.945, 4.888, 18.047], [-6.452, 9.314, 17.17], [-7.844, -0.218, 18.049], [-4.333, 4.108, 18.049], [-5.501, 2.614, 20.443], [-8.541, 1.496, 20.508], [-5.079, 5.83, 20.512], [-8.062, 4.663, 20.494], [-11.118, 3.47, 20.445], [-7.567, 7.906, 20.442], [-8.95, -1.719, 20.51], [-7.371, 2.943, 23.116], [-10.366, 1.746, 23.116], [-6.91, 6.136, 23.116], [-9.906, 4.939, 23.116], [-6.449, 9.329, 23.116], [-7.832, -0.249, 23.116], [-4.376, 4.14, 23.116], [-5.528, 2.677, 25.685], [-8.523, 1.48, 25.685], [-5.067, 5.87, 25.685], [-8.062, 4.673, 25.685], [-11.058, 3.475, 25.685], [-7.601, 7.865, 25.685], [-8.984, -1.713, 25.685]]}, "structure_relaxed_by_DFT": {"cell_angstrom": [[-1.613, 8.381, 0.0], [-6.452, -5.587, 0.0], [0.0, 0.0, 31.185]], "elements": ["Li", "Li", "Li", "Li", "Li", "Li", "Li", "O", "O", "O", "O", "O", "O", "O", "Li", "Li", "Li", "Li", "Li", "Li", "Li", "Li", "Li", "Li", "Li", "Li", "Li", "Li", "O", "O", "O", "O", "O", "O", "O", "Li", "Li", "Li", "Li", "Li", "Li", "Li", "Li", "Li", "Li", "Li", "Li", "Li", "Li", "O", "O", "O", "O", "O", "O", "O", "Li", "Li", "Li", "Li", "Li", "Li", "Li", "Li", "Li", "Li", "Li", "Li", "Li", "Li", "O", "O", "O", "O", "O", "O", "O", "Li", "Li", "Li", "Li", "Li", "Li", "Li", "Zr", "Zr", "Zr", "Zr", "Zr", "Zr", "Zr", "Zr", "Zr", "Zr", "Zr", "Zr", "Zr", "Zr", "Zr", "Zr", "Zr", "Zr", "Zr", "Zr", "Zr", "Zr", "Zr", "Zr", "Zr", "Zr", "Zr", "Zr"], "positions_angstrom": [[-3.231, 1.859, 5.5], [-1.618, 4.652, 5.5], [-6.456, 1.859, 5.5], [-1.618, -0.935, 5.5], [-6.456, -3.728, 5.5], [-4.844, -0.935, 5.5], [-4.844, 4.652, 5.5], [-4.842, 0.928, 6.133], [-3.229, 3.721, 6.133], [-1.616, 6.515, 6.133], [-3.229, -1.866, 6.133], [-1.616, 0.928, 6.133], [-6.455, -1.866, 6.133], [-6.455, 3.721, 6.133], [-6.456, -0.002, 6.797], [-4.843, 2.791, 6.797], [-3.23, 5.585, 6.797], [-4.843, -2.796, 6.797], [-3.23, -0.002, 6.797], [-1.618, 2.791, 6.797], [-0.005, -0.002, 6.797], [-4.839, 0.929, 8.118], [-3.226, 3.723, 8.118], [-1.613, 6.516, 8.118], [-3.226, -1.864, 8.118], [-1.613, 0.929, 8.118], [-6.452, -1.864, 8.118], [-6.452, 3.723, 8.118], [-6.45, 0.0, 8.782], [-4.837, 2.794, 8.782], [-3.224, 5.588, 8.782], [-4.837, -2.793, 8.782], [-3.224, 0.0, 8.782], [-1.611, 2.794, 8.782], [-8.062, 2.794, 8.782], [-3.226, 1.862, 9.442], [-1.613, 4.656, 9.442], [-6.452, 1.862, 9.442], [-1.613, -0.931, 9.442], [-6.452, -3.725, 9.442], [-4.839, -0.931, 9.442], [-4.839, 4.656, 9.442], [-6.492, -0.03, 10.756], [-4.844, 2.846, 10.756], [-3.225, 5.588, 10.75], [-4.842, -2.791, 10.767], [-3.177, -0.02, 10.755], [-1.612, 2.79, 10.767], [0.004, 0.003, 10.767], [-3.248, 1.851, 11.455], [-1.621, 4.647, 11.404], [-6.428, 1.85, 11.455], [-1.598, -0.933, 11.404], [-6.45, -3.724, 11.416], [-4.837, -0.904, 11.454], [-4.841, 4.67, 11.404], [-4.837, 0.932, 11.842], [-3.239, 3.738, 12.087], [-1.615, 6.501, 12.087], [-3.206, -1.854, 12.087], [-1.596, 0.922, 12.102], [-6.467, -1.87, 12.103], [-6.449, 3.745, 12.103], [-3.101, 1.939, 13.477], [-1.636, 4.656, 13.403], [-6.577, 1.934, 13.477], [-1.597, -0.949, 13.403], [-6.45, -3.723, 13.455], [-4.834, -1.075, 13.476], [-4.826, 4.68, 13.403], [-4.837, 0.935, 15.195], [-3.242, 3.731, 14.037], [-1.606, 6.504, 14.037], [-3.212, -1.847, 14.037], [-1.622, 0.926, 14.041], [-6.451, -1.846, 14.042], [-6.438, 3.721, 14.042], [-6.624, -0.109, 14.936], [-4.847, 3.004, 14.936], [-3.224, 5.59, 14.833], [-4.798, -2.866, 14.859], [-3.04, -0.093, 14.937], [-1.566, 2.866, 14.859], [-6.534, -5.58, 14.859], [-7.303, 2.926, 18.046], [-10.432, 1.696, 18.052], [-6.937, 6.19, 18.048], [-9.948, 4.871, 18.048], [-6.449, 9.317, 17.179], [-7.834, -0.184, 18.052], [-4.311, 4.094, 18.051], [-5.49, 2.585, 20.388], [-8.558, 1.516, 20.483], [-5.092, 5.806, 20.484], [-8.063, 4.661, 20.468], [-11.151, 3.469, 20.387], [-7.554, 7.929, 20.389], [-8.929, -1.717, 20.483], [-7.373, 2.938, 23.1], [-10.368, 1.74, 23.1], [-6.912, 6.13, 23.1], [-9.908, 4.933, 23.1], [-6.452, 9.323, 23.1], [-7.834, -0.255, 23.1], [-4.378, 4.135, 23.1], [-5.53, 2.672, 25.669], [-8.525, 1.474, 25.669], [-5.069, 5.864, 25.669], [-8.064, 4.667, 25.669], [-11.06, 3.47, 25.669], [-7.604, 7.86, 25.669], [-8.986, -1.718, 25.669]]}, "notes_on_the_results": {"warnings": ["The ceramic's top, from which the height is taken, is at its highest O, and 0.51 Å above the bare face's. Of the atoms in its outer 1 Å, 1 of 7 O has risen by 1.14 Å and 7 of 7 Li have risen by 0.15 to 0.25 Å. The rest have kept their heights within 0.1 Å."]}, "run_times": ["search of a film's placings with PET-MAD (112 atoms): 123 s on 16 vCPUs (AMD EPYC).", "r²SCAN+rVV10 relaxation of a slab, 5 runs (28 to 112 atoms): 37 to 507 s each on 16 vCPUs (AMD EPYC).", "r²SCAN+rVV10 levels of a slab (112 atoms): 64 s on 16 vCPUs (AMD EPYC)."]}